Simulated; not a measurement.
{"formula": "Ba2Cu2O5", "space_group": "Pbam", "property": "a calculation that gave no result", "of": {"calculation": "magnetocrystalline anisotropy", "settings": {"functional": "r2SCAN", "self-consistent": false}}, "method": {"name": "magnetocrystalline anisotropy, for the crystal as relaxed in r²SCAN", "program": "dft"}, "notes": ["The remaining notes are on the crystal's structure and ground state.", "Without a U, r²SCAN can turn an insulating oxide or halide with moments into a metal.", "r²SCAN can give a metal moments that are too large, or that the real one lacks, and can choose the wrong order."], "caution": "The crystal's structure or ground state is in some doubt; see the notes after the results.", "structure": {"cell": {"a": 5.759, "b": 11.417, "c": 3.807}, "sites": [["Ba", "4g", 0.2472, 0.1341, 0], ["Cu", "4h", 0.2274, 0.8762, 0.5], ["O", "2b", 0, 0, 0.5], ["O", "4g", 0.2427, 0.3947, 0], ["O", "4h", 0.0363, 0.2689, 0.5]], "relaxed_in": "r²SCAN", "starting_structure": "a guess, made by putting other elements into another crystal's structure, and relaxing or resizing it with learned potentials"}, "ground_state": {"method": "r²SCAN", "program": "dft", "energy_above_hull_meV_per_atom": 85, "magnetic_order": "ferromagnetic", "kind_of_order_is_decided_in_this_method": false}, "notes_on_the_results": {"notes": ["The anisotropy is not settled, since the spins' response to spin–orbit coupling comes out unstable. An unstable response may be the method's fault, or the calculated collinear order may be no minimum.", "The remaining notes are on the crystal's structure and ground state.", "Another structure of this formula, one from the Materials Project in space group Pna2_1, lies 56 meV per atom below the crystal.", "The magnetic order is undecided, since the lowest states are too close to rank with confidence."]}, "run_times": {"this_calculation": ["r²SCAN single point with force-theorem magnetic anisotropy, stopped by an error, 3 runs (18 atoms, 216 k-points, spin-polarised): 2.1 to 3.4 min each on 16 vCPUs (Intel Xeon), summing to 8.3 min."]}}